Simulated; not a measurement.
{"formula": "Ga3ZrI7", "space_group": "Cm", "property": "relaxed structure and formation energy", "method": {"name": "r²SCAN+rVV10", "program": "our DFT code"}, "notes": ["The values with spin–orbit coupling rest on a further run, with no atom moved. All the others leave it out. In our tests on six compounds, our DFT code and VASP differed by 0.01 eV per atom on average in the coupling's effect on the formation energy.", "The hull is built from a list of measured and predicted phases of these elements, in the same method. Most of those were relaxed by a learned potential and then loosely by DFT, which in a few left the potential's cell as it was.", "In our tests the cohesive energies of 22 transition metals missed by 0.4 eV per atom on average, and a compound carries its elements' errors in proportion.", "A label such as Ga1 counts that element's sites, in the structure's order.", "Our list of phases has no other structure of this formula, so none was compared."], "caution": "Some of these results are doubtful; see the notes after them.", "structure": {"cell": {"a": 10.468, "b": 11.113, "c": 7.429, "beta": 105}, "sites": [["Ga", "2a", 0, 0, 0], ["Ga", "4b", 0.0443, 0.2735, 0.5552], ["Zr", "2a", 0.5587, 0, 0.0718], ["I", "2a", 0.055, 0, 0.6414], ["I", "2a", 0.3944, 0, 0.3219], ["I", "2a", 0.7033, 0, 0.7865], ["I", "4b", 0.229, 0.3198, 0.2741], ["I", "4b", 0.3966, 0.1893, 0.8628]], "relaxed_in": "r²SCAN+rVV10", "before_relaxation": {"source": "a calculated one from the Alexandria database", "space_group": "Cm", "cell": {"a": 12.246, "b": 10.652, "c": 7.912, "beta": 96.15}, "sites": [["Ga", "2a", 0, 0, 0], ["Ga", "4b", 0.0989, 0.2902, 0.6291], ["Zr", "2a", 0.6013, 0, 0.1412], ["I", "2a", 0.0613, 0, 0.6493], ["I", "2a", 0.4603, 0, 0.4088], ["I", "2a", 0.7421, 0, 0.8593], ["I", "4b", 0.2312, 0.3056, 0.3028], ["I", "4b", 0.462, 0.1859, 0.9507]]}}, "values": {"formation_energy_eV_per_atom": -0.604, "energy_above_hull_meV_per_atom": 82, "cohesive_energy_eV_per_atom": 2.9, "band_gap_eV": 1.08, "gap_is_direct": false, "least_direct_gap_eV": 1.15, "density_g_per_cm3": 4.73, "volume_Å3_per_atom": 37.95, "magnetic_order": "none", "formation_energy_with_spin_orbit_eV_per_atom": -0.59, "band_gap_with_spin_orbit_eV": 1.04, "least_direct_gap_with_spin_orbit_eV": 1.11, "dimensions_of_bonding": 3, "is_polar": true, "nearest_neighbours_Å": {"Zr–I": 2.84, "Ga–I": 2.87}, "neighbours": {"Ga1": "2 I at 2.87 and 3.10 Å (87° apart) [2 more I at 3.68 Å]", "Ga2": "6 I at 3.10 to 3.57 Å [1 more I at 3.92 Å]", "Zr": "6 I (3 at 2.84, 2 at 2.89 and 1 at 2.91 Å) [ZrI₆ octahedron, angles 87 to 93°]", "I1": "3 Ga (1 at 2.87 and 2 at 3.10 Å)", "I2 and I4": "1 Zr at 2.84 Å and 2 Ga at 3.22 to 3.57 Å", "I3": "1 Zr at 2.91 Å and 3 Ga (1 at 3.10 and 2 at 3.25 Å)", "I5": "1 Zr at 2.89 Å and 1 Ga at 3.10 Å (Zr–I–Ga 99°)"}, "lowest_mixture_of_other_formulas": [{"formula": "ZrI4", "space_group": "P2/c", "share_of_atoms": 0.455, "formation_energy_eV_per_atom": -1.061, "structure_is_from": "the Materials Project"}, {"formula": "GaI2", "space_group": "C2/m", "share_of_atoms": 0.409, "formation_energy_eV_per_atom": -0.499, "structure_is_by_analogy": true}, {"formula": "Ga", "share_of_atoms": 0.136}], "energy_above_that_mixture_meV_per_atom": 82}, "notes_on_the_results": {"notes": ["DFT reaches this structure both by itself and after a learned potential has taken the relaxation's first steps. No distortion of lower symmetry was looked for, except any that an order of spins or orbitals brings, so the crystal may be unstable against one.", "The crystal's relaxation moved far from the starting structure.", "Through its 2 I, Ga1 shares corners with 4 Ga (Ga–I–Ga 101 to 125°) and 1 Zr. Through its 6 I, Ga2 shares edges with 1 Ga and 2 Zr, and corners with 5 Ga (Ga–I–Ga 101 to 157°) and 1 Zr. Through its 6 I, Zr shares edges with 4 Ga, and corners with 3 Ga.", "The formation energy is relative to α-Ga, ω-Zr (lower in r²SCAN+rVV10 than its usual form) and solid I₂.", "The GaI₂ in the mixture lies 15 meV per atom below a measured form, which is in space group R3c (COD 1537330).", "No moments survive from a start with parallel spins.", "The band gap is indirect, from Γ to a point near k = (0.53, 0.51, −0.35). The least direct gap lies at Γ. Here k is in the reciprocal axes of the conventional cell.", "At its size, the gap in r²SCAN+rVV10 is typically 20 to 40% too narrow, by our tests, and can be under half the real one."], "on_the_method": {"known_error": "On compounds with a large volume per atom in our tests, it missed measured formation enthalpies by 0.06 eV per atom and volumes by 1.7% on average. Its competing phases and elements may have used any of our builds. Put on one zero, their energies agreed within 0.13 meV per atom in nine of ten, but about one magnetic run in fifty ended in another state."}}, "run_times": {"relaxation_and_ground_state": ["The learned potential PET-MAD, first guess at the structure, which DFT may not use (11 atoms): 15 s on 4 vCPUs (Intel Xeon).", "Our DFT code, r²SCAN+rVV10 single point, 3 runs (11 atoms): from 19 s (18 k-points) to 55 s (24 k-points, spin-polarised) on 4 vCPUs (Intel Xeon), summing to 2.0 min.", "Our DFT code, r²SCAN+rVV10 relaxation, 5 runs (11 atoms): from 3 s (18 k-points, 2 steps) to 25 s (24 k-points, 11 steps) on 16 vCPUs, summing to 67 s.", "Our DFT code, r²SCAN+rVV10 single point with band energies, 3 runs (11 atoms, 24 k-points): from 11 s (bands at 80 k-points) to 17 s (bands at 34 k-points) on 16 vCPUs, summing to 40 s.", "Our DFT code, r²SCAN+rVV10+SOC single point with band energies (11 atoms, 18 k-points, bands at 10 k-points): 10 s on 16 vCPUs (AMD EPYC).", "Together these used 40 vCPU-minutes."]}}